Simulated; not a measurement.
{"formula": "RhAsSe", "space_group": "P2_13", "property": "electric field gradients and quadrupole couplings", "method": {"name": "r²SCAN", "program": "dft", "known_error": "In our tests on 74 crystals, 83 quadrupole couplings of various elements lay typically 10% from the measured ones, and within 25% four times in five, though small ones can be far off."}, "notes": ["The gradients are for atoms at rest. Vzz is the tensor's principal value of largest size. A coupling is the size of eQVzz/h, for the isotope's tabulated quadrupole moment Q (Stone, IAEA, INDC(NDS)-0833, 2021)."], "values": {"sites": {"Rh": {"Vzz_1e21_V_per_m2": -4.5, "asymmetry": 0.0}, "As": {"Vzz_1e21_V_per_m2": 23.7, "asymmetry": 0.0, "Vzz_axis": "along ⟨111⟩ (towards a neighbouring Se)", "isotope": "75As", "quadrupole_coupling_size_MHz": 178, "highest_NQR_line_MHz": 89.2}, "Se": {"Vzz_1e21_V_per_m2": 13.8, "asymmetry": 0.0}}}, "structure": {"cell": {"a": 5.969}, "sites": [["Rh", "4a", 0.005, 0.005, 0.005], ["As", "4a", 0.6182, 0.6182, 0.6182], ["Se", "4a", 0.3828, 0.3828, 0.3828]], "relaxed_in": "r²SCAN", "starting_structure": "a calculated one from the Materials Project"}, "ground_state": {"method": "r²SCAN", "program": "dft", "energy_above_hull_meV_per_atom": 10, "magnetic_order": "none"}, "notes_on_the_results": {"notes": ["Among the atoms of As, Vzz lies along 4 different directions.", "By Löwdin's projections, As's p orbital along the axis of Vzz holds 0.87 electrons, and the two across it 1.21 each on average. These counts move charge from anions to cations, so they compare only between sites with like neighbours, and to about 0.03 electron. In our tests such counts followed large changes of a gradient, but not always those of about 10%.", "The remaining notes are on the crystal's structure and ground state.", "The crystal lies 10 meV per atom above another structure of this formula, one from Alexandria in space group Pca2_1.", "At its size, the gap in r²SCAN is typically 20 to 40% too narrow, by our tests, and can be under half the real one."]}, "run_times": {"this_property": ["r²SCAN single point with electric field gradients (12 atoms, 250 k-points): 21 s on 4 vCPUs (AMD EPYC).", "r²SCAN single point (12 atoms, 250 k-points): 26 s on 4 vCPUs (AMD EPYC).", "Together these used 3.1 vCPU-minutes."]}}